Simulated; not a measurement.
{"formula": "Cs4Mg3H10", "space_group": "Cmce", "property": "band gap under pressure", "method": {"name": "r²SCAN, from cells of slightly less and more volume with the shape and atoms relaxed, at 0 K", "program": "dft", "known_error": "In our tests of r²SCAN on nine mostly stiff crystals without moments, the gap's dE/d ln V was on average 1.0 eV from the measured one and its dE/dP 7 meV per GPa, though a soft crystal's error per GPa can be many times that."}, "notes": ["The remaining notes are on the crystal's structure and ground state.", "The measured crystal that matches it was made under high pressure, and may be only metastable at normal pressure.", "The gap in r²SCAN is typically 20 to 30% too narrow, by our tests."], "caution": "Some of these results are doubtful; see the notes after them.", "values": {"gap_slope_with_pressure_meV_per_GPa": 17.9, "gap_slope_with_log_volume_eV": -0.37, "least_direct_gap_slope_with_log_volume_eV": -0.58, "hydrostatic_bulk_modulus_GPa": 20.6}, "structure": {"cell": {"a": 6.236, "b": 14.729, "c": 13.708}, "sites": [["Cs", "8f", 0, 0.0464, 0.3609], ["Cs", "8f", 0, 0.2459, 0.1056], ["Mg", "4a", 0, 0, 0], ["Mg", "8f", 0, 0.1168, 0.8441], ["H", "8e", 0.25, 0.3918, 0.25], ["H", "8f", 0, 0.0235, 0.1416], ["H", "8f", 0, 0.2448, 0.8535], ["H", "16g", 0.2056, 0.0945, 0.9603]], "relaxed_in": "r²SCAN", "starting_structure": "a calculated one from the Materials Project"}, "ground_state": {"method": "r²SCAN", "program": "dft", "energy_above_hull_meV_per_atom": 0, "band_gap_eV": 3.76, "magnetic_order": "none"}, "notes_on_the_results": {"notes": ["With 2% less and more volume (steps of 0.02 in ln V), and the shape and atoms relaxed, the pressure changes by +0.43 and −0.39 GPa, which is a bulk modulus of 20.6 GPa. Each 1% of volume changes a by 0.33%, b by 0.35% and c by 0.31%.", "The r²SCAN gap changes by +8 meV when squeezed and by −7 meV when stretched, so dE/d ln V is −0.37 eV and dE/dP is 17.9 meV per GPa.", "The least direct gap changes by +12 meV when squeezed and by −11 meV when stretched, so its dE/d ln V is −0.58 eV and its dE/dP is 27.9 meV per GPa.", "A slope of under 1 eV in the volume is within the method's error, so even its sign is unsure."]}, "run_times": {"this_property": ["r²SCAN relaxation in a fixed cell, 6 runs (34 atoms, 80 k-points): from 13 s (1 step) to 25 s (4 steps) on 16 vCPUs (AMD EPYC), summing to 2.0 min.", "r²SCAN single point with band energies, 3 runs (34 atoms, 16 k-points, bands at 23 k-points): 9 to 10 s each on 16 vCPUs (AMD EPYC), summing to 28 s.", "Together these used 39 vCPU-minutes."]}}